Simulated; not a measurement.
{"formula": "NiAs2", "space_group": "Pa-3", "property": "Seebeck coefficient against doping and temperature", "of": {"carriers": "electrons"}, "method": {"name": "Boltzmann equation at a constant relaxation time, on HSE06's bands with spin–orbit coupling, as our own script fitted them to its levels and r²SCAN's", "program": "The DFT code and BoltzTraP2 26.3.1", "known_error": "In our tests on five undoped semimetals at 300 K, it had the wrong sign in two, and missed the measured coefficients by 8 to 79 μV/K, while it gave another, Fe₂VAl, a false gap of about 1 eV. In later tests with the DFT code on ScAs and WSi₂, whose bands overlap by over 1 eV, it had the right signs, and missed their small coefficients by up to 7 μV/K. Our only test on a doped crystal whose bands overlap by over 0.1 eV in r²SCAN was Cu₃SbSe₄, which is really a semiconductor, and there it missed measured coefficients by up to 370 μV/K."}, "notes": ["BoltzTraP2 interpolated the bands from 639 k-points that symmetry leaves distinct, and misses further points near the edges by about 5 meV.", "Each mass is that of one parabolic band with as many electrons and the same conductivity or Seebeck coefficient. Those are of the electrons alone, and count the undoped crystal's own among them.", "While one sign of carrier conducts, the coefficient depends on how the relaxation time changes with energy, and not on its length. The second set of values has scattering in proportion to the density of states, which in doped crystals missed measurements by more, nearly always falling short, and sometimes had the wrong sign. Among undoped semimetals it had the measured sign in CoSi, NbP, NbAs, TaAs and ScAs, but on r²SCAN's bands not in Fe₂VAl.", "Doping only moves the Fermi level in the static crystal's bands, which is crude at 10²¹ per cm³. Phonon drag and polarons are left out, and whether the crystal can be so doped or so heated isn't calculated.", "The remaining notes are on the crystal's structure and ground state.", "The measured crystal that matches it was made under high pressure, and may be only metastable at normal pressure.", "A real form can lie above another if it is made at high pressure or temperature. DFT can also misrank two forms, as r²SCAN puts rutile above anatase, and hcp Co above bcc."], "caution": "Some of these results are doubtful; see the notes after them.", "values": {"net_doping_per_cm3": [1e+18, 1e+19, 1e+20, 1e+21], "seebeck_coefficient_microvolt_per_K": {"300 K": [32, 32, 32, 8], "600 K": [49, 49, 48, 12], "900 K": [53, 53, 50, 12]}, "seebeck_coefficient_with_scattering_by_density_of_states_microvolt_per_K": {"300 K": [17, 16, 15, -10], "600 K": [23, 23, 20, -11], "900 K": [27, 27, 24, -6]}, "conductivity_over_relaxation_time_1e18_per_ohm_m_s": {"300 K": [120, 120, 110, 86], "600 K": [130, 130, 120, 99], "900 K": [140, 140, 130, 120]}, "undoped_seebeck_coefficient_microvolt_per_K": {"300 K": 32, "600 K": 49, "900 K": 53}, "undoped_seebeck_coefficient_with_scattering_by_density_of_states_microvolt_per_K": {"300 K": 17, "600 K": 23, "900 K": 27}, "undoped_conductivity_over_relaxation_time_1e18_per_ohm_m_s": {"300 K": 120, "600 K": 130, "900 K": 140}, "undoped_carriers_of_each_sign_per_cm3": {"300 K": 6.7e+20, "600 K": 7.4e+20, "900 K": 8.5e+20}, "fermi_level_above_the_conduction_band_bottom_eV": {"300 K": [0.34, 0.34, 0.35, 0.45], "600 K": [0.35, 0.35, 0.36, 0.45], "900 K": [0.36, 0.36, 0.37, 0.46]}, "conductivity_mass_in_electron_masses": {"300 K": [0.48, 0.48, 0.48, 0.5], "600 K": [0.48, 0.48, 0.48, 0.51], "900 K": [0.49, 0.49, 0.49, 0.51]}, "seebeck_mass_in_electron_masses": {"300 K": [0.88, 0.89, 0.91, 1.2], "600 K": [1.0, 1.0, 1.0, 1.2], "900 K": [1.1, 1.1, 1.1, 1.3]}, "overlap_of_these_bands_eV": 0.51}, "structure": {"cell": {"a": 5.75}, "sites": [["Ni", "4a", 0, 0, 0], ["As", "8c", 0.3781, 0.3781, 0.3781]], "relaxed_in": "r²SCAN", "starting_structure": "a measured one from the Crystallography Open Database"}, "ground_state": {"method": "r²SCAN", "program": "dft", "energy_above_hull_meV_per_atom": 18, "magnetic_order": "none"}, "notes_on_the_results": {"notes": ["The bands are r²SCAN's, corrected by a fit to HSE06's own levels at 46 k-points. Near the edges the fit misses a point that is left out of it by about 8 meV, on average.", "The bands have an overlap of 0.51 eV, against an overlap of 0.37 eV in r²SCAN with spin–orbit coupling. A narrow gap or an overlap can change much with the method, and these results with it. HSE06 was made self-consistent on a thin k-mesh, which can widen a narrow gap by about 0.05 eV.", "Within 0.3 eV of their bottom, the conduction bands have minima at Γ (one valley, shared by 2 bands) and at Γ (one valley, 0.04 eV higher).", "If the real crystal has a gap, even HSE06 may leave it too narrow or closed, since the structure was relaxed without one, which can move the bonds that set it.", "The undoped crystal's own electrons and holes change the coefficient by 10 μV/K or more up to 10²¹ per cm³ at 300 K, up to 10²¹ at 600 K and up to 10²¹ at 900 K, and the second set's often at heavier doping and lower temperature too. Those values, of which some even have their sign reversed, hang on the overlap, and on giving electrons and holes the same relaxation time.", "The undoped values hang on the overlap, and the coefficient above all on the assumption that electrons and holes have the same relaxation time.", "No doping that was calculated gives the coefficient the carriers' own sign, so they have no power factor.", "The remaining notes are on the crystal's structure and ground state.", "The crystal lies 18 meV per atom above another structure of this formula, a measured one (COD 9012572) in space group Pnnm."]}, "run_times": {"this_property": ["r²SCAN+SOC single point with band energies, 15 runs (12 atoms, 250 k-points): from 14 s (bands at 4 k-points) to 35 s (bands at 66 k-points) on 16 vCPUs (AMD EPYC), summing to 6.0 min.", "Gaussian-process model of a hybrid's correction to the bands, 4 runs: 3 s each on 4 vCPUs (Intel Xeon), summing to 12 s.", "HSE06+SOC single point with band energies, 6 runs (12 atoms, 3×3×3 k-mesh, light settings): from 49 s to 56 s (both of those: bands at 6 k-points) on 32 vCPUs (AMD EPYC), summing to 5.2 min.", "BoltzTraP2, band interpolation and Boltzmann transport (12 atoms, 12 bands, 639 irreducible k-points): 19 s on 4 vCPUs (Intel Xeon).", "BoltzTraP2, band interpolation and search for valleys (12 atoms, 12 bands, 639 irreducible k-points): 16 s on 4 vCPUs (Intel Xeon).", "Together these used 4.4 vCPU-hours."]}}